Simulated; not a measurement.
{"formula": "KH3Se2O6", "space_group": "Pbcn", "property": "relaxed structure and ground state", "method": {"name": "LAK", "program": "VASP 6.6.1", "in_general": "The crystal is relaxed with density functional theory in VASP, a plane-wave PAW code, using LAK, a meta-GGA functional, with spin. DFT starts from a learned potential's guess (PET-MAD or PET-OMat) where that lies near the starting structure, and from the starting structure too where the guess goes far. A few collinear magnetic orders are tried wherever a moment survives, and the relaxation keeps the starting symmetry unless such an order lowers it. All this is at 0 K, for perfectly ordered crystals, without zero-point energy, spin–orbit coupling, a Hubbard U or long-range dispersion forces. VASP gives the energies, forces and stresses, and our own optimiser moves the atoms and the cell, with the stress corrected for the finite cutoff.", "caveats": ["In the real crystal, the H of each of the shortest hydrogen bonds lies in one of two places at random. Here it lies midway between them."]}, "values": {"volume_Å3_per_atom": 13.09, "density_g_per_cm3": 3.13, "formation_energy_eV_per_atom": -1.125, "band_gap_eV": 5.15, "least_direct_gap_eV": 5.15, "magnetic_order": "none"}, "structure": {"cell": {"a": 16.038, "b": 6.203, "c": 6.314}, "sites": [["K", "4c", 0, 0.1836, 0.25], ["H", "4c", 0, 0.6169, 0.25], ["H", "8d", 0.1748, 0.0702, 0.5386], ["Se", "8d", 0.1491, 0.3183, 0.7995], ["O", "8d", 0.0638, 0.3927, 0.6469], ["O", "8d", 0.1097, 0.1099, 0.9331], ["O", "8d", 0.2089, 0.1903, 0.5991]], "relaxed_in": "LAK", "starting_structure": "a calculated one from the Materials Project", "before_relaxation": {"space_group": "Pbcn", "cell": {"a": 16.252, "b": 6.403, "c": 6.478}, "sites": [["K", "4c", 0, 0.1886, 0.25], ["H", "4c", 0, 0.6233, 0.25], ["H", "8d", 0.172, 0.0585, 0.531], ["Se", "8d", 0.1502, 0.308, 0.7908], ["O", "8d", 0.0634, 0.3866, 0.6491], ["O", "8d", 0.1112, 0.1091, 0.9328], ["O", "8d", 0.2069, 0.1785, 0.5914]]}}, "notes_on_the_results": {"notes": ["Relaxed KH₃Se₂O₆: space group Pbcn, 48 atoms in the primitive cell, 13.09 Å³ per atom, 3.13 g/cm³", "Neighbours: K has 8 O at 2.70 to 3.00 Å. H1 has 2 O at 1.21 Å (174° apart). H2 has 1 O at 1.00 Å, and faces 1 O at 1.67 Å (O–H···O 174°). Se has 3 O (1 at 1.67, 1 at 1.74 and 1 at 1.78 Å) [SeO₃ trigonal pyramid]. O1 has 1 H at 1.21 Å, 1 Se at 1.74 Å and 2 K at 2.89 and 3.00 Å. O2 has 1 Se at 1.67 Å and 2 K at 2.70 and 2.78 Å. O3 has 1 H at 1.00 Å and 1 Se at 1.78 Å. The shortest K–K distance is 3.89 Å.", "The strongest bonds, judged by their lengths, form layers, and the shortest contact between those is Se–O at 2.96 Å.", "Formation energy: −1.125 eV per atom, from bcc K (space group Im-3m), H₂ molecules, trigonal Se (space group P3_121) and O₂ molecules.", "Magnetism: no moments survive from a start with parallel spins.", "Band gap (LAK): 5.15 eV, direct, at Γ."]}, "run_times": {"this_calculation": ["The learned potential PET-MAD, first guess at the structure, which DFT may not use (48 atoms): 16 s on 4 vCPUs (AMD EPYC).", "VASP, LAK single point (48 atoms, 8 k-points, spin-polarised, light settings): 23 min on 4 vCPUs (Intel Xeon).", "The learned potential PET-OMat, finite-difference Hessian to precondition DFT's relaxation, 2 runs (48 atoms): 13 to 20 s each on 4 vCPUs (AMD EPYC).", "VASP, LAK relaxation, 2 runs (48 atoms): 21 min (32 k-points, 3 steps) and 23 min (8 k-points, 8 steps) on 16 vCPUs (AMD EPYC).", "VASP, LAK single point with band energies (48 atoms, 18 k-points, bands at 40 k-points): 33 min on 16 vCPUs (AMD EPYC).", "Together these used 22 vCPU-hours."]}}